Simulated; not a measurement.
{"material": "amorphous Hf₅₉La₃₂Sr₉ oxynitride with 30% N", "nominal_atomic_percent": {"Hf": 23.4, "La": 12.69, "N": 18.1, "O": 42.24, "Sr": 3.57}, "how_its_cells_were_made": "The learned potential PET-MAD-S 1.6 cooled 6 melts of about 100 atoms (starting temperature 4400 to 4500 K) at 96 to 99 K/ps, with its pressure corrected to DFT's, to 45% of their starting temperature, and then to 300 K in a few ps. VASP, in r²SCAN+rVV10 without spin, then relaxed each glass's atoms and volume at 0 K. Springs kept the hot anions from pairing. So fast a quench leaves more disorder than a real glass has, and the composition may really crystallise or unmix.", "cells": 6, "density": {"method": "The volume that VASP's r²SCAN+rVV10 gave after the learned potential's quench.", "known_error": "It was 4% from the measured density (root mean square) in 45 oxide glasses and dense films.", "g_per_cm3": 7.87}, "thermal_conductivity": {"method": "Calculated by the harmonic theory of Allen and Feldman, in r²SCAN+rVV10 without spin, by our plane-wave PAW DFT code. That relaxed each cell's atoms again at its volume, to 0.003 eV/Å, and found its force constants by perturbation theory, at 500 eV and Γ. They were interpolated to 4×4×4 wavevectors, with the long-ranged forces of the Born charges. A mode's diffusivity sums its couplings to the others by the heat flux, and we gave that sum's delta function a Gaussian's standard deviation of 0.91 to 0.98 meV, which is four spacings of the lower half of the modes. The modes have Bose–Einstein statistics, and the structure is frozen at every temperature. Anharmonicity, the long free paths of sound waves, any electrons' heat and a film's interfaces are left out.", "known_error": "It usually reads low, and it failed its check on films. For about 55 bulk oxide glasses at room temperature, it gave a median 0.8 of the measured value, and 0.65 to 1.1 for eight in ten. About a quarter of those were measured as diffusivities, which we multiplied by our own heat capacities. For 19 oxide and nitride films the median was 0.8 too, but that range was 0.5 to 1.6, and it predicted the changes between one laboratory's films no better than assuming none. In–Zn and In–Ga–Zn oxides read 0.45 to 0.75, and no oxide of Hf or Zr could be checked. Other temperatures are nearly unchecked, and the cold values can be much lower still, as Si₃N₄'s was at 100 K.", "numerical_tests": "In tests on three to fourteen oxide cells each, other k-points, a higher cutoff or HSE06 moved the value at 300 K by under 2%. Twice the atoms moved Al₂O₃'s by 2%, and SiO₂'s by −1 ± 8%. VASP's force constants, with our own sum, agreed within 3% in two cells.", "cautions": ["Some of these results are doubtful; see the notes after them."], "at_300_k_w_per_m_k": 0.713, "its_standard_error_over_the_cells": 0.005, "by_cell_at_300_k_w_per_m_k": {"1": 0.701, "2": 0.731, "3": 0.702, "4": 0.719, "5": 0.709, "6": 0.718}, "thermal_diffusivity_at_300_k_mm2_per_s": 0.327, "by_temperature_w_per_m_k": {"100 K": 0.394, "150 K": 0.518, "200 K": 0.607, "250 K": 0.669, "300 K": 0.713, "400 K": 0.766, "500 K": 0.796, "600 K": 0.813}, "notes_on_the_results": {"cautions": ["In cell 2, the Bragg reflections are near or over our limit for a glass, so there may be some crystalline order.", "In cells 1 and 2, some interpolated modes away from Γ are imaginary, and are left out."]}}, "minimum_thermal_conductivity": {"method": "Cahill and Pohl's formula, for comparison, with the speeds of sound from Voigt's averages of VASP's r²SCAN+rVV10 elastic constants. For those a learned potential proposed how the ions follow a strain.", "known_error": "For about 75 oxides and nitrides, the value at 300 K was a median 1.0 times the measured one, and 0.7 to 1.6 for eight in ten. Such cells' Young's moduli average about a fifth under the measured ones, so the speeds are probably a tenth low.", "longitudinal_and_transverse_speeds_km_per_s": [4.44, 2.27], "at_300_k_w_per_m_k": 0.75, "at_high_temperature_w_per_m_k": 0.82}, "thermodynamics": {"method": "Our harmonic sums over the same r²SCAN+rVV10 modes of our DFT code, at constant volume.", "known_error": "They weren't checked against measurements. They leave out anharmonicity, expansion, the glass transition and the configurational entropy.", "heat_capacity_j_per_g_k": {"100 K": 0.133, "150 K": 0.188, "200 K": 0.228, "250 K": 0.256, "300 K": 0.277, "400 K": 0.303, "500 K": 0.317, "600 K": 0.325}, "vibrational_entropy_at_300_k_j_per_k_and_mole_of_atoms": 23.5, "zero_point_energy_mev_per_atom": 59.5}, "vibrations": {"method": "Our sums over the same harmonic r²SCAN+rVV10 modes and Allen–Feldman diffusivities of our DFT code, with the cells pooled. A participation ratio is 1 where all atoms share a mode's energy equally.", "known_error": "They weren't checked against measurements. In four cells of various glasses, VASP's wavenumbers agreed within about 5 cm⁻¹ (root mean square). So small a cell describes the lowest band poorly, and overstates a localised mode's participation ratio.", "columns": ["per cent of the modes", "their mean diffusivity in mm²/s", "per cent of the conductivity at 300 K", "their mean participation ratio at Γ", "per cent of the infrared intensity at Γ, by the Born charges of every cell"], "by_wavenumber_per_cm": {"0 to 50": [2.8, 0.708, 7.7, 0.2, 0.2], "50 to 100": [11.2, 0.446, 18.9, 0.26, 1.1], "100 to 150": [12.7, 0.381, 18.0, 0.29, 2.4], "150 to 200": [10.6, 0.3, 11.5, 0.32, 4.4], "200 to 250": [8.1, 0.2, 5.6, 0.32, 7.5], "250 to 300": [7.0, 0.233, 5.4, 0.27, 11.4], "300 to 350": [7.1, 0.293, 6.5, 0.27, 18.0], "350 to 400": [6.5, 0.317, 6.1, 0.28, 13.0], "400 to 450": [6.3, 0.298, 5.1, 0.26, 10.4], "450 to 500": [6.1, 0.285, 4.4, 0.26, 8.2], "500 to 550": [5.8, 0.297, 4.0, 0.24, 7.2], "550 to 600": [4.8, 0.294, 3.0, 0.23, 6.3], "600 to 650": [3.0, 0.315, 1.8, 0.22, 4.7], "650 to 700": [2.7, 0.266, 1.2, 0.2, 1.7], "700 to 750": [2.7, 0.137, 0.6, 0.14, 1.4], "750 to 800": [1.7, 0.08, 0.2, 0.07, 1.3], "800 to 850": [0.8, 0.046, 0.0, 0.04, 0.7], "850 to 900": [0.2, 0.025, 0.0, 0.03, 0.1]}}, "dielectric_response": {"method": "Perturbation theory in r²SCAN+rVV10 by our DFT code, on a shifted 2×2×2 mesh, with the ions' part from the harmonic modes at Γ. One soft mode can dominate that part in a cell, so these are medians over every cell.", "known_error": "These weren't themselves checked against measurements. In 356 oxide cells both constants were a median 2% above those of a method in VASP, whose static constant erred by about 25% against measured oxides. That one was 1.6 to 1.8 times too high for five of nine films with much La or Zr, and only 0.4 to 0.6 of the four highest measured constants, those of Nb₂O₅, SrTa₂O₆, LaLuO₃ and a bismuth borate.", "electronic_dielectric_constant": 4.92, "static_dielectric_constant": 22.5, "mean_born_charges_e": {"Hf": 4.52, "La": 4.16, "N": -3.13, "O": -2.63, "Sr": 2.58}}, "run_times": ["r²SCAN+rVV10 relaxation, perturbation theory with a field and Allen–Feldman sums in our DFT code, 6 runs (96 to 103 atoms): 845 to 1,102 s each on 16 vCPUs (AMD EPYC)."]}